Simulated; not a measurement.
{"formula": "Sc4AsP2Se", "space_group": "P2/m", "property": "electric field gradients and quadrupole couplings", "method": {"name": "r²SCAN", "program": "dft", "known_error": "In our tests on 74 crystals, 83 quadrupole couplings of various elements lay typically 10% from the measured ones, and within 25% four times in five, though small ones can be far off."}, "notes": ["The gradients are for atoms at rest. Vzz is the tensor's principal value of largest size. A coupling is the size of eQVzz/h, for the isotope's tabulated quadrupole moment Q (Stone, IAEA, INDC(NDS)-0833, 2021). A site's number counts its element's sites in the structure's order."], "caution": "Some of these results are doubtful; see the notes after them.", "values": {"sites": {"Sc1": {"Vzz_1e21_V_per_m2": -1.2, "asymmetry": 0.15, "isotope": "45Sc", "quadrupole_coupling_size_MHz": 6.37, "highest_NQR_line_MHz": 1.36}, "Sc2": {"Vzz_1e21_V_per_m2": 1.18, "asymmetry": 0.0, "isotope": "45Sc", "quadrupole_coupling_size_MHz": 6.3, "highest_NQR_line_MHz": 1.35}, "As": {"Vzz_1e21_V_per_m2": 0.35, "asymmetry": 0.54, "Vzz_axis": "at 15° to its shortest bond (to Sc)", "isotope": "75As", "quadrupole_coupling_size_MHz": 2.61, "highest_NQR_line_MHz": 1.37}, "P1": {"Vzz_1e21_V_per_m2": -0.13, "asymmetry": 0.56}, "P2": {"Vzz_1e21_V_per_m2": -0.13, "asymmetry": 0.84}, "Se": {"Vzz_1e21_V_per_m2": -1.11, "asymmetry": 0.76}}}, "structure": {"cell": {"a": 6.594, "b": 3.804, "c": 6.614, "beta": 109.34}, "sites": [["Sc", "2m", 0.2399, 0, 0.7342], ["Sc", "2n", 0.2496, 0.5, 0.2611], ["As", "1a", 0, 0, 0], ["P", "1f", 0, 0.5, 0.5], ["P", "1g", 0.5, 0, 0.5], ["Se", "1e", 0.5, 0.5, 0]], "relaxed_in": "r²SCAN", "starting_structure": "a calculated one from the Alexandria database"}, "ground_state": {"method": "r²SCAN", "program": "dft", "energy_above_hull_meV_per_atom": 5, "magnetic_order": "none"}, "notes_on_the_results": {"notes": ["At As, a coarser mesh of k-points changes the gradient by 23%.", "By Löwdin's projections, As's p orbital along the axis of Vzz holds 1.39 electrons, and the two across it 1.39 each on average. These counts move charge from anions to cations, so they compare only between sites with like neighbours, and to about 0.03 electron. In our tests an imbalance of under 0.2 electron followed the gradient poorly.", "At Sc1, Sc2, P1, P2 and Se, a coarser mesh of k-points may change the gradient by up to a quarter, or by 0.04 × 10²¹ V/m² where it is small.", "Where the asymmetry is near 1, Vzz's sign and axis say little."]}, "run_times": {"this_property": ["r²SCAN single point with electric field gradients, 2 runs (8 atoms): 22 s (1,170 k-points) and 32 s (2,574 k-points) on 16 vCPUs (AMD EPYC).", "r²SCAN single point (8 atoms, 616 k-points): 14 s on 16 vCPUs (AMD EPYC).", "Together these used 18 vCPU-minutes."]}}